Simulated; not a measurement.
{"material": "amorphous SiO₂/largely crystalline HfO₂ with an oxide layer of 75% Mo and 25% Tc", "family": "dipole layers between amorphous silica and largely crystalline hafnia", "design": {"dopant": "Tc", "codopant": "Mo", "share": 75}, "added_cations_1e14_per_cm2": {"Mo": 5.44, "Tc": 1.81}, "method": "Learned potentials made this structure. NEP89 quenched the two films, and PET-MAD relaxed them, and then, with every mass set to 25 u, melted the middle of the stack at 5000 K, held it at 3200 K for 4.5 ps, cooled it to 1400 K in 9 ps and then to 100 K, and relaxed it. r²SCAN at 500 eV (PAW, Γ point, dipole correction) then relaxed it for up to 12 steps, towards 0.12 eV/Å. Atoms tagged 0 stayed where the potentials put them, and those tagged 2 moved as one body. The undoped stacks' and crystalline oxides' values were calculated beforehand in the DFT code, with the same PAW files. A threshold shift is the vacuum step of a blank, which is the same stack with a layer of HfO₂, less this stack's. In trials with Tc alone, no chain of bonds joined the silica to the hafnia in 8 of 11 cells. The shift of such a cell is that of two separate faces with the oxide between them, and not of a bonded gate stack.", "check_against_measurements": "This method missed its check: for six elements, differences between mean shifts were 0.32 V off, where 0.25 was allowed and predicting no change gives 0.44. That supports a large change's direction, and not its size. The other quantities are unchecked. No measured shift was compared for Mo. No measured shift was compared for Tc.", "limits": "There is no silicon channel, gate metal or fixed charge, and the layer was put at the interface by hand. The potentials have no explicit long-range electrostatics. PET-MAD's energies favour large dipoles more than r²SCAN's do, so it probably exaggerates differences between layers. The slab's free faces can set its gap. The melt's height is fixed by an assumed volume for each oxide, which the added thickness mostly repeats.", "note": "This is one small glass. Its step scatters from glass to glass by 0.6 to 1.2 V, depending on the layer, so only the mean of many is a prediction. A state's shares are as the DFT code divides it among the atoms, and another division would give other shares.", "zero_of_the_shifts": "The blank only adds HfO₂ to HfO₂, which should shift nothing, yet its vacuum step lies 0.26 ± 0.05 V from that of the stack with no layer, for an unknown cause. So the zero of these shifts is unsure by about that much, and those from the blank were mostly more negative than the measured ones.", "r2SCAN": {"vacuum_step_hafnia_less_silica_eV": -1.271, "slab_gap_eV": 1.014, "highest_filled_state_shares": {"O": 0.95, "Si": 0.0, "Hf": 0.04, "Mo": 0.0, "Tc": 0.0}, "lowest_empty_state_shares": {"O": 0.47, "Si": 0.0, "Hf": 0.02, "Mo": 0.02, "Tc": 0.49}, "threshold_shift_V": -0.635, "largest_force_left_eV_per_angstrom": 1.829, "dopants": {"Mo": {"effective_coordination_number": 3.85, "oxygen_bond_angstrom": 1.795, "share_of_its_oxygens_on_Si": 0.08, "share_of_its_oxygens_on_Hf": 0.42}, "Tc": {"effective_coordination_number": 3.92, "oxygen_bond_angstrom": 1.728, "share_of_its_oxygens_on_Si": 0.0, "share_of_its_oxygens_on_Hf": 0.5}}, "Si_O_Si_bridges": 47, "oxygens_on_one_Si": 2, "O_O_bonds": 0}, "structure_from_the_learned_potentials": {"cell_angstrom": [10.5, 10.5, 31.0], "elements": "O O O O O Si O Si O O O O Si O Si O Si O Si O O O O Si O Si Si Si O Si O O O Si O Si Si O Si Si O O Si O O Si O Si O O O O O O O Si Si O O O O Si O O O O O O Si O O Si O Hf O O O O Hf Hf O O Hf O O Hf O O Hf O Hf O O O O O Hf O Hf O O O O O O O Hf O O O Hf Hf Hf O O Hf O Hf Hf O O O Hf Hf Hf O O O O O O Hf Hf Hf O O Hf O O O O O O Hf O Mo O O O O O O Mo O O Tc O O Mo O Mo O O O O Mo O O Tc O O O O O O O Mo", "tags": "000101110101011001100000000101101110000000101101110011000101111110111101122221211211221121212222121122221221211221121212221111222112111211111212111111111111111111111111111111111", "positions_angstrom": [[1.98, 3.914, 7.812], [7.871, 2.614, 7.93], [5.545, 5.747, 6.434], [5.479, 8.393, 10.394], [4.013, 0.08, 5.854], [1.375, 1.582, 11.945], [3.529, 5.193, 10.277], [0.751, 4.698, 11.534], [9.98, 6.447, 5.052], [8.692, 2.435, 12.817], [4.756, 4.007, 8.201], [6.321, 1.113, 10.472], [0.583, 4.335, 8.541], [7.487, 9.569, 9.422], [4.131, 8.913, 11.116], [0.914, 9.46, 8.791], [7.845, 2.907, 6.315], [0.979, 3.098, 11.573], [2.132, 10.35, 9.369], [8.814, 4.104, 5.794], [8.344, 1.584, 5.479], [6.611, 7.559, 8.111], [1.002, 4.284, 5.398], [5.262, 9.753, 6.47], [1.362, 9.98, 6.278], [8.335, 0.04, 6.002], [10.143, 5.045, 5.892], [9.068, 0.875, 12.966], [5.351, 8.254, 5.846], [5.732, 4.104, 12.211], [0.147, 0.767, 12.659], [2.798, 0.661, 8.105], [9.805, 4.886, 12.265], [7.695, 0.266, 10.48], [2.623, 1.683, 12.964], [9.176, 7.733, 5.69], [5.084, 4.227, 6.632], [10.095, 8.07, 6.987], [2.203, 3.553, 6.224], [0.196, 9.522, 7.343], [6.27, 3.27, 6.064], [4.989, 9.603, 8.057], [4.958, 1.458, 11.3], [9.394, 0.018, 7.257], [8.902, 1.15, 9.897], [4.48, 3.946, 9.774], [2.123, 1.965, 5.919], [3.433, 5.927, 11.769], [8.168, 10.416, 11.999], [5.844, 4.241, 10.586], [6.756, 10.362, 6.341], [8.835, 9.25, 5.073], [3.664, 7.557, 11.916], [4.413, 10.442, 11.736], [10.26, 2.956, 8.714], [2.582, 0.539, 6.506], [6.294, 7.138, 6.564], [3.036, 9.178, 9.983], [7.734, 7.048, 5.883], [4.55, 5.13, 12.684], [8.42, 3.632, 10.453], [8.552, 3.873, 12.066], [7.209, 4.511, 12.721], [1.892, 5.632, 12.198], [1.692, 0.829, 10.556], [10.331, 5.324, 7.495], [4.047, 2.416, 10.284], [0.69, 5.092, 9.951], [8.802, 2.616, 9.255], [5.405, 2.505, 12.479], [3.7, 4.014, 5.816], [6.12, 8.812, 8.99], [8.644, 0.888, 18.743], [1.756, 7.31, 24.42], [5.254, 0.627, 25.948], [0.006, 0.94, 24.122], [5.253, 3.434, 25.886], [0.013, 7.6, 20.397], [8.757, 2.06, 24.415], [1.718, 0.982, 20.648], [1.761, 4.82, 22.062], [1.754, 0.627, 25.943], [3.504, 3.753, 21.762], [7.48, 2.066, 16.244], [5.257, 8.687, 25.894], [5.257, 7.311, 24.424], [7.937, 4.101, 17.607], [1.757, 10.05, 22.093], [3.507, 9.975, 25.519], [1.78, 7.547, 22.278], [0.008, 9.977, 25.518], [5.295, 4.84, 21.959], [3.505, 0.941, 24.128], [8.756, 5.874, 25.945], [5.251, 5.873, 25.948], [7.01, 8.719, 23.943], [10.446, 3.73, 21.799], [0.006, 6.193, 24.126], [5.38, 0.918, 20.654], [5.245, 7.551, 22.259], [1.754, 5.873, 25.941], [3.505, 6.194, 24.125], [1.752, 3.434, 25.881], [7.005, 6.195, 24.133], [10.285, 2.284, 20.374], [3.499, 3.463, 23.93], [0.003, 4.723, 25.51], [3.544, 10.454, 20.36], [0.005, 8.714, 23.94], [0.168, 4.286, 17.357], [1.779, 6.299, 20.588], [3.502, 4.724, 25.512], [5.254, 2.059, 24.419], [8.65, 4.882, 21.897], [3.485, 5.126, 20.234], [7.007, 9.977, 25.524], [10.494, 10.375, 20.327], [1.754, 2.059, 24.412], [7.025, 8.885, 21.82], [1.759, 8.685, 25.889], [8.754, 3.435, 25.884], [0.001, 3.465, 23.927], [3.575, 2.086, 18.125], [5.186, 6.358, 20.515], [0.004, 8.959, 21.843], [8.737, 2.344, 22.302], [7.004, 3.468, 23.933], [7.006, 0.944, 24.134], [8.757, 8.686, 25.897], [5.134, 3.409, 18.127], [2.416, 2.628, 16.644], [7.004, 4.724, 25.517], [7.01, 3.666, 21.794], [3.519, 8.954, 21.824], [5.291, 10.05, 22.132], [8.76, 0.628, 25.945], [8.849, 6.386, 20.497], [1.751, 2.318, 22.204], [5.227, 2.297, 22.209], [5.678, 7.703, 15.122], [5.407, 0.151, 15.406], [3.514, 8.717, 23.938], [1.702, 1.17, 18.582], [8.757, 7.313, 24.425], [3.514, 7.623, 20.321], [8.8, 1.011, 20.445], [1.532, 6.458, 18.435], [2.041, 4.01, 14.376], [3.46, 2.426, 20.15], [5.885, 5.202, 16.262], [9.086, 6.454, 18.381], [0.044, 5.089, 20.27], [8.38, 0.674, 16.29], [7.045, 7.444, 20.403], [7.14, 2.221, 20.397], [0.097, 5.945, 17.563], [8.784, 7.608, 22.284], [10.138, 1.023, 16.717], [1.398, 0.363, 16.86], [8.747, 10.157, 21.937], [6.399, 4.641, 18.016], [3.329, 6.592, 16.029], [8.716, 0.345, 14.492], [5.507, 6.387, 18.356], [4.449, 2.772, 14.926], [4.961, 6.829, 16.388], [5.428, 0.938, 18.375], [3.469, 0.24, 17.166], [5.277, 10.207, 17.003], [4.919, 8.586, 17.501], [0.109, 6.632, 16.043], [7.299, 9.911, 16.976], [1.174, 9.212, 17.04], [6.831, 4.928, 19.916], [1.847, 0.66, 15.16], [6.992, 10.255, 20.309], [2.784, 2.534, 14.715]]}, "structure_after_r2SCAN": {"cell_angstrom": [10.5, 10.5, 31.0], "elements": "O O O O O Si O Si O O O O Si O Si O Si O Si O O O O Si O Si Si Si O Si O O O Si O Si Si O Si Si O O Si O O Si O Si O O O O O O O Si Si O O O O Si O O O O O O Si O O Si O Hf O O O O Hf Hf O O Hf O O Hf O O Hf O Hf O O O O O Hf O Hf O O O O O O O Hf O O O Hf Hf Hf O O Hf O Hf Hf O O O Hf Hf Hf O O O O O O Hf Hf Hf O O Hf O O O O O O Hf O Mo O O O O O O Mo O O Tc O O Mo O Mo O O O O Mo O O Tc O O O O O O O Mo", "tags": "000101110101011001100000000101101110000000101101110011000101111110111101122221211211221121212222121122221221211221121212221111222112111211111212111111111111111111111111111111111", "positions_angstrom": [[1.98, 3.914, 7.812], [7.871, 2.614, 7.93], [5.545, 5.747, 6.434], [5.497, 8.406, 10.398], [4.013, 0.08, 5.854], [1.393, 1.542, 11.946], [3.54, 5.178, 10.283], [0.767, 4.665, 11.545], [9.98, 6.447, 5.052], [8.699, 2.375, 12.76], [4.756, 4.007, 8.201], [6.319, 1.109, 10.479], [0.583, 4.335, 8.541], [7.481, 9.588, 9.363], [4.135, 8.897, 11.107], [0.914, 9.46, 8.791], [7.845, 2.907, 6.315], [1.036, 3.071, 11.597], [2.147, 10.333, 9.36], [8.814, 4.104, 5.794], [8.344, 1.584, 5.479], [6.611, 7.559, 8.111], [1.002, 4.284, 5.398], [5.262, 9.753, 6.47], [1.362, 9.98, 6.278], [8.335, 0.04, 6.002], [10.143, 5.045, 5.892], [9.081, 0.814, 12.86], [5.351, 8.254, 5.846], [5.728, 4.068, 12.216], [0.151, 0.7, 12.576], [2.798, 0.661, 8.105], [9.822, 4.825, 12.286], [7.689, 0.258, 10.437], [2.574, 1.605, 13.057], [9.176, 7.733, 5.69], [5.084, 4.227, 6.632], [10.095, 8.07, 6.987], [2.203, 3.553, 6.224], [0.196, 9.522, 7.343], [6.27, 3.27, 6.064], [4.989, 9.603, 8.057], [4.955, 1.441, 11.301], [9.394, 0.018, 7.257], [8.901, 1.161, 9.9], [4.483, 3.928, 9.772], [2.123, 1.965, 5.919], [3.443, 5.903, 11.774], [8.164, 10.345, 11.937], [5.846, 4.203, 10.595], [6.756, 10.362, 6.341], [8.835, 9.25, 5.073], [3.675, 7.535, 11.906], [4.401, 10.43, 11.736], [10.26, 2.956, 8.714], [2.582, 0.539, 6.506], [6.294, 7.138, 6.564], [3.051, 9.155, 9.964], [7.734, 7.048, 5.883], [4.557, 5.104, 12.686], [8.413, 3.64, 10.442], [8.554, 3.839, 12.055], [7.211, 4.457, 12.731], [1.911, 5.586, 12.224], [1.756, 0.816, 10.562], [10.331, 5.324, 7.495], [4.049, 2.402, 10.286], [0.695, 5.066, 9.968], [8.801, 2.622, 9.247], [5.366, 2.48, 12.505], [3.7, 4.014, 5.816], [6.117, 8.811, 8.977], [8.668, 0.314, 19.069], [1.656, 6.926, 24.621], [5.153, 0.244, 26.149], [-0.095, 0.557, 24.322], [5.152, 3.051, 26.087], [-0.132, 7.167, 20.561], [8.656, 1.676, 24.616], [1.599, 0.571, 20.838], [1.675, 4.443, 22.247], [1.653, 0.244, 26.144], [3.43, 3.386, 21.958], [7.188, 2.218, 15.587], [5.157, 8.304, 26.095], [5.156, 6.928, 24.626], [7.862, 2.94, 18.135], [1.68, 9.673, 22.328], [3.406, 9.592, 25.72], [1.658, 7.154, 22.442], [-0.093, 9.594, 25.718], [5.219, 4.468, 22.069], [3.405, 0.558, 24.329], [8.656, 5.491, 26.146], [5.151, 5.49, 26.149], [6.909, 8.336, 24.144], [10.361, 3.325, 22.011], [-0.095, 5.81, 24.327], [5.236, 0.542, 20.896], [5.122, 7.17, 22.426], [1.654, 5.49, 26.142], [3.405, 5.811, 24.326], [1.652, 3.051, 26.082], [6.905, 5.812, 24.334], [10.195, 1.845, 20.621], [3.399, 3.08, 24.132], [-0.097, 4.34, 25.711], [3.42, 10.06, 20.517], [-0.095, 8.331, 24.141], [-0.095, 4.014, 17.162], [1.642, 5.884, 20.759], [3.401, 4.34, 25.713], [5.154, 1.676, 24.62], [8.566, 4.488, 22.198], [3.355, 4.726, 20.377], [6.907, 9.594, 25.725], [10.479, 9.933, 20.546], [1.654, 1.676, 24.613], [6.879, 8.488, 22.018], [1.658, 8.302, 26.09], [8.654, 3.052, 26.085], [-0.1, 3.082, 24.128], [3.579, 1.965, 18.304], [5.056, 6.002, 20.645], [-0.065, 8.528, 22.027], [8.634, 1.959, 22.518], [6.903, 3.085, 24.134], [6.905, 0.561, 24.335], [8.657, 8.303, 26.098], [5.064, 3.357, 18.21], [2.316, 2.464, 16.824], [6.903, 4.341, 25.718], [6.932, 3.259, 22.03], [3.402, 8.566, 22.018], [5.141, 9.687, 22.361], [8.66, 0.245, 26.146], [8.716, 5.953, 20.785], [1.704, 1.937, 22.356], [5.139, 1.93, 22.445], [6.669, 7.598, 15.796], [5.259, -0.358, 15.373], [3.414, 8.334, 24.139], [1.656, 1.124, 18.774], [8.656, 6.93, 24.626], [3.394, 7.226, 20.492], [8.674, 0.6, 20.71], [1.254, 6.005, 18.565], [2.038, 3.949, 14.517], [3.585, 2.071, 20.327], [6.752, 4.939, 16.638], [8.734, 5.754, 18.592], [-0.088, 4.653, 20.483], [8.143, 0.914, 15.998], [6.938, 7.038, 20.627], [7.034, 1.804, 20.624], [-0.201, 5.598, 17.688], [8.68, 7.225, 22.488], [9.711, 1.429, 16.838], [0.957, 0.766, 17.016], [8.646, 9.748, 22.094], [6.675, 4.146, 18.3], [4.29, 6.307, 15.902], [8.766, 0.28, 14.399], [5.578, 6.056, 18.559], [4.359, 2.528, 15.121], [5.714, 6.554, 16.703], [5.296, 0.76, 18.422], [3.349, 0.084, 17.106], [5.031, 10.044, 17.023], [5.025, 8.436, 17.583], [-0.308, 6.563, 16.328], [7.142, 10.268, 16.894], [0.74, 9.616, 17.203], [6.912, 4.512, 20.155], [1.429, 0.829, 15.278], [6.801, 9.851, 20.51], [2.683, 2.416, 14.811]]}, "run_times": ["melt and quench of 2 cells with the learned potential PET-MAD, 64 runs (177 atoms): 2,484 to 8,202 s each on 4 vCPUs (AMD EPYC, Intel Xeon).", "r²SCAN relaxation, 128 runs (177 atoms): 149 to 1,150 s each on 16 vCPUs (AMD EPYC, Intel Xeon).", "HSE06 single point, 4 runs (177 atoms): 838 to 1,922 s each on 16 vCPUs (AMD EPYC, Intel Xeon)."]}